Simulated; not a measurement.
{"formula": "NaPb2ScO6", "space_group": "R3", "property": "Bader charges", "method": {"name": "r²SCAN, with Bader's analysis of the density", "program": "our DFT code", "known_error": "In our tests on over 100 crystals, our DFT code's and VASP's mean charges of an element differed by 0.01 e in the median, and by about 0.3 e at most, in perchlorates, where our DFT code's match a calculation with all the electrons."}, "notes": ["A Bader charge is not an oxidation state: in a salt it's usually smaller, and in an alloy it also counts how the atoms share the space.", "Our own script averages the atoms' charges, and gives any maximum of the density on a bond between two like atoms of a non-metal or metalloid to those atoms.", "The values leave out spin–orbit coupling.", "The remaining notes are on the crystal's structure and ground state.", "The gap in r²SCAN is typically 20 to 30% too narrow, by our tests."], "values": {"mean_charges_e": {"Na": 0.88, "Pb": 2.11, "Sc": 2.11, "O": -1.2}, "mean_basin_volumes_Å3": {"Na": 7.9, "Pb": 14.6, "Sc": 8.7, "O": 14.5}}, "structure": {"cell": {"a": 5.586, "c": 14.742}, "sites": [["Na", "3a", 0, 0, 0], ["Pb", "3a", 0, 0, 0.2184], ["Pb", "3a", 0, 0, 0.7211], ["Sc", "3a", 0, 0, 0.5104], ["O", "9b", 0.0024, 0.3141, 0.1195], ["O", "9b", 0.0682, 0.6932, 0.2784]], "relaxed_in": "r²SCAN", "starting_structure": "a calculated one from the Alexandria database"}, "ground_state": {"method": "r²SCAN", "program": "our DFT code", "energy_above_hull_meV_per_atom": 32, "magnetic_order": "none"}, "run_times": {"this_property": ["Our DFT code, r²SCAN single point with Bader charges (10 atoms, 7×7×7 k-mesh): 25 s on 4 vCPUs (Intel Xeon)."]}}